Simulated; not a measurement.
{"formula": "W2Rh9Ga", "space_group": "P4/mmm", "property": "plasma frequency and Fermi velocity", "method": {"name": "r²SCAN", "program": "The DFT code and BoltzTraP2 26.3.1", "known_error": "In our tests on 28 metals, its plasma frequencies missed the measured ones by 13% in the median and were mostly too high, most of all in the magnets Fe and FeSn, at 1.7 and 2.6 times the measured."}, "notes": ["BoltzTraP2 interpolated the bands from 767 irreducible k-points. The sums over the Fermi surface are at 300 K, without spin–orbit coupling. The plasma frequency is Drude's, unscreened. All electrons are taken to have one mean free path λ, which isn't calculated. Correlations that make electrons heavier are left out."], "values": {"plasma_frequency_eV": 4.5, "rms_fermi_velocity_1e5_m_per_s": 4.51, "resistivity_times_mean_free_path_1e-16_ohm_m2": 11.5, "lowest_plasma_frequency_eV": 3.74, "highest_plasma_frequency_eV": 4.83, "resistivity_times_mean_free_path_along_best_axis_1e-16_ohm_m2": 10.0, "resistivity_times_mean_free_path_along_worst_axis_1e-16_ohm_m2": 16.2}, "structure": {"cell": {"a": 3.826, "c": 11.481}, "sites": [["W", "2g", 0, 0, 0.327], ["Rh", "1c", 0.5, 0.5, 0], ["Rh", "2e", 0, 0.5, 0.5], ["Rh", "2h", 0.5, 0.5, 0.3354], ["Rh", "4i", 0, 0.5, 0.1706], ["Ga", "1a", 0, 0, 0]], "relaxed_in": "r²SCAN", "starting_structure": "a calculated one from the Alexandria database"}, "ground_state": {"method": "r²SCAN", "program": "dft", "energy_above_hull_meV_per_atom": 0, "magnetic_order": "none"}, "notes_on_the_results": {"notes": ["The plasma frequency is 4.83 eV in the ab plane and 3.74 along c, with a root mean square of 4.50. On their own k-mesh, these sums have 0.53 states per eV and atom at the Fermi level.", "The resistivity times λ is 10.0 × 10⁻¹⁶ Ω m² in the ab plane and 16.2 along c, with a harmonic mean of 11.5."]}, "run_times": {"this_property": ["r²SCAN single point with band energies (12 atoms, 256 k-points, bands at 56 k-points): 23 s on 4 vCPUs (AMD EPYC).", "r²SCAN single point with band energies, 6 runs (12 atoms, 256 k-points): from 13 s (bands at 126 k-points) to 27 s (bands at 767 k-points) on 16 vCPUs (AMD EPYC), summing to 1.9 min.", "BoltzTraP2, band interpolation and Boltzmann transport, 4 runs (12 atoms): from 4 s (11 bands, 56 irreducible k-points) to 9 s (12 bands, 767 irreducible k-points) on 4 vCPUs (AMD EPYC), summing to 22 s.", "Together these used 33 vCPU-minutes."]}}